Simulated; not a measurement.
{"formula": "Ag2CdGeTe2Se2", "space_group": "C2", "property": "point defect", "of": {"defect": "Ag vacancy"}, "method": {"name": "HSE06 supercell at one k-point, with the atoms held where r²SCAN+rVV10 left them after a search in PBEsol, and corrected for its size", "program": "VASP 6.6.1, with our DFT code for the band gap and the permittivities, and pydefect 0.10.1 for the correction"}, "notes": ["A shallow level's depth isn't the hybrid's own, since the model takes its mass and permittivity from the study in r²SCAN.", "The remaining notes are on the crystal's structure and ground state.", "The ground state's two gaps alone don't show whether spin–orbit coupling has inverted the bands.", "r²SCAN+rVV10 puts Cu's and Ag's filled d levels too high, so such a compound's gap is typically 0.6 to 1.1 eV too narrow, and can close.", "With spin–orbit coupling a gap in r²SCAN+rVV10 is usually too narrow, unless the bands are inverted, so it needn't be nearer the real one than the gap without."], "caution": "Some of these results are doubtful; see the notes after them.", "values": {"host_band_gap_eV": 0.8, "stable_charges": [0, -1], "transition_levels": [{"charges": "0/-1", "above_valence_band_eV": 0.05, "below_conduction_band_eV": 0.74, "kind": "shallow acceptor"}]}, "structure": {"cell": {"a": 13.625, "b": 6.096, "c": 6.067, "beta": 115.02}, "sites": [["Ag", "4c", 0.2481, 0, 0.2837], ["Cd", "2a", 0, 0.5347, 0], ["Ge", "2b", 0, 0.0522, 0.5], ["Te", "4c", 0.1307, 0.7986, 0.8459], ["Se", "4c", 0.114, 0.2608, 0.3693]], "relaxed_in": "r²SCAN+rVV10", "starting_structure": "a calculated one from the Open Quantum Materials Database"}, "ground_state": {"method": "r²SCAN+rVV10", "program": "our DFT code", "energy_above_hull_meV_per_atom": 34, "magnetic_order": "none"}, "notes_on_the_results": {"notes": ["Charges from +1 to −1 were calculated, in a supercell of 48 atoms whose images lie 11.5 Å apart. There, at one mean-value k-point, away from Γ, VASP relaxed six defect structures with PBEsol, and then, with r²SCAN+rVV10, the best at each charge that the defect held. A relaxation stops, often at its first step in the second functional, once it is predicted to gain under 4 meV more in the first or 8 meV in the second, and that gain is counted. One that runs out of steps may have up to 50 meV left. The size correction (after Kumagai and Oba) uses a static permittivity of 11.1 to 12.1 by axis, from our DFT code's perturbation theory with r²SCAN. That functional gives this crystal a direct gap of only 0.35 eV, so the permittivity is a rough one, from a coarse k-mesh that avoids the points of high symmetry.", "VASP then ran HSE06 on two of the defect's structures and on the perfect cell, with the atoms held. Those are the states that were stable in r²SCAN or might become so, and the hybrid hasn't tested any other charge. The valence-band top is the perfect cell's highest level, moved by r²SCAN's step from its k-point to the true top, and the gap of 0.8 eV is HSE06's by our DFT code. These values leave out spin–orbit coupling, which narrows the ground state's gap by 0.11 eV.", "As the Fermi level rises through the gap, the defect's charge goes from 0 to −1. (0/−1) is shallow: no deeper state of its hole was found, and a hydrogen-like model with a calculated band mass of 0.52 free-electron masses binds it by roughly 0.054 eV. No positive state was found to be stable in the gap.", "Counting from the valence-band top, the study from r²SCAN+rVV10's energies, in the same gap, has (0/−1) shallow, about 0.054 eV from the valence-band top by a hydrogen-like model.", "At a charge of −1, its 2 nearest Se (at first 2.60 to 2.63 Å away) move about 0.25 Å inwards, and its 2 nearest Te (at first 2.74 to 2.79 Å away) move about 0.3 Å inwards."], "on_the_method": {"known_error": "This sort of defect wasn't checked systematically, but donors' levels deeper than 0.1 eV were 0.3 eV from measured ones on average, and anion vacancies' 0.5 eV."}}, "run_times": {"this_property": ["Our DFT code, r²SCAN single point, 2 runs (8 atoms): 8 s (48 k-points) and 28 s (180 k-points) on 4 vCPUs (Intel Xeon 6975P-C).", "Our DFT code, r²SCAN single point with band energies, 2 runs (8 atoms, 96 k-points): 15 s (bands at 5 k-points) and 68 s (bands at 185 k-points) on 4 vCPUs (Intel Xeon 6975P-C).", "Our DFT code, HSE06 single point with band energies (8 atoms, 75 k-points, bands at 2 k-points): 2.5 min on 16 vCPUs (AMD EPYC).", "Our DFT code, HSE06 single point (8 atoms, 75 k-points): 2.0 min on 16 vCPUs (AMD EPYC).", "Our DFT code, r²SCAN single point with band energies (8 atoms, 75 k-points, bands at 4 k-points): 16 s on 4 vCPUs (AMD EPYC).", "Our DFT code, r²SCAN DFPT permittivity and Born charges with their ground state (8 atoms, 32 k-points): 2.2 min on 16 vCPUs (AMD EPYC).", "Our DFT code, r²SCAN DFPT Γ-point phonons with their ground state (8 atoms, 32 k-points): 26 s on 16 vCPUs (AMD EPYC).", "pydefect, finite-size charge corrections, 6 runs: 2 to 3 s each on 4 vCPUs, summing to 13 s.", "Its runs, timed or not, include those on the perfect crystal, and the semilocal search for the defect's structures."]}}